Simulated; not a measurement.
{"formula": "K2Ag4S3", "space_group": "C2/m", "property": "elastic stiffness", "method": {"name": "r²SCAN, from the stresses under strains of about 1% with the atoms relaxed, at 0 K", "program": "dft", "known_error": "In our tests of r²SCAN on semiconductors and insulators without moments, the bulk modulus was typically 6% from the measured one (167 crystals), and the shear modulus 4%, mostly too high (57). The strained cells have tetrahedra with Blöchl's correction."}, "notes": ["The constants are the independent ones, in Voigt's notation, with x along a and y in the plane of a and b.", "The first three moduli are a polycrystal's, as Hill's means of Reuss's and Voigt's bounds, and they give the sound speeds and the Debye temperature. The hydrostatic bulk modulus is a single crystal's, in the limit of zero pressure. The minimum conductivity is Cahill's estimate of what vibrations alone would carry in the same solid fully disordered, at high temperature, and isn't the crystal's.", "An elastically stable crystal can still have unstable vibrations.", "The remaining notes are on the crystal's structure and ground state.", "r²SCAN puts Cu's and Ag's filled d levels too high, so such a compound's gap is typically 0.6 to 1.1 eV too narrow, and can close."], "values": {"bulk_modulus_GPa": 38.0, "shear_modulus_GPa": 14.7, "young_modulus_GPa": 39.0, "poisson_ratio": 0.33, "elastically_stable": true, "elastic_constants_GPa": {"C11": 50.6, "C12": 28.4, "C13": 26.6, "C22": 75.1, "C23": 24.2, "C33": 61.7, "C44": 13.8, "C55": 15.4, "C66": 10.6, "C15": -1.0, "C25": 1.7, "C35": 0.0, "C46": -1.0}, "density_g_per_cm3": 4.88, "hydrostatic_bulk_modulus_GPa": 37.6, "bulk_modulus_bounds_GPa": [37.6, 38.4], "shear_modulus_bounds_GPa": [14.2, 15.2], "universal_anisotropy_index": 0.37, "bulk_over_shear_modulus": 2.59, "young_moduli_along_x_y_z_GPa": [34.1, 57.1, 46.3], "linear_compressibilities_along_x_y_z_per_TPa": [11.8, 6.04, 8.77], "longitudinal_sound_speed_km_per_s": 3.43, "transverse_sound_speed_km_per_s": 1.73, "mean_sound_speed_km_per_s": 1.94, "debye_temperature_K": 204, "minimum_lattice_thermal_conductivity_W_per_m_K": 0.48}, "structure": {"cell": {"a": 17.573, "b": 4.265, "c": 11.586, "beta": 108.25}, "sites": [["K", "4i", 0.1679, 0, 0.3404], ["K", "4i", 0.3134, 0, 0.1587], ["Ag", "4i", 0.092, 0, 0.0111], ["Ag", "4i", 0.0888, 0, 0.5848], ["Ag", "4i", 0.4777, 0, 0.8677], ["Ag", "4i", 0.4868, 0, 0.6223], ["S", "4i", 0.0332, 0, 0.7753], ["S", "4i", 0.3378, 0, 0.886], ["S", "4i", 0.354, 0, 0.4595]], "relaxed_in": "r²SCAN", "starting_structure": "a measured one from the Crystallography Open Database"}, "ground_state": {"method": "r²SCAN", "program": "dft", "energy_above_hull_meV_per_atom": 0, "magnetic_order": "none"}, "run_times": {"this_property": ["r²SCAN relaxation in a fixed cell for the elastic constants, 9 runs (18 atoms, 980 k-points): from 62 s (2 steps) to 3.9 min (5 steps) on 16 vCPUs (AMD EPYC), summing to 20 min.", "r²SCAN single point for the elastic constants (18 atoms, 980 k-points): 63 s on 16 vCPUs (AMD EPYC).", "Together these used 5.5 vCPU-hours."]}}